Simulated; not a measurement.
{"formula": "BaMg11", "space_group": "I4_1/amd", "property": "orbital make-up of the electronic states", "method": {"name": "r²SCAN, with Löwdin's projections of the states", "program": "our DFT code", "known_error": "In our tests on 61 crystals, our DFT code and VASP agreed within 0.05 eV on a centre and 1 point on a share nine times in ten, but another choice of orbitals often changes a share by 10 to 60% of itself, and typically moves a centre by 0.1 eV, or by 0.3 for an early metal's d and 0.7 for a metal's p."}, "notes": ["Our DFT code projects the states on free atoms' orbitals, made orthogonal by Löwdin's method, and our own script averages over energy, so counts and shares are approximate.", "A shell's centre is the mean energy of the middle 80% of its filled states, over all its element's atoms, and its marks are the means around their 10% and 90% points. Its count includes its share of the bonds, so a formally empty shell has one too.", "Energies are from the Fermi level, and states are counted down to −17 eV. A shell may have gaps between its marks, so its centre is a mean and needn't be a level. Weight in a distant band can pull a mark far out, and the centre too.", "Densities of states are of both spins, and are converged to about 5%, except beside narrow peaks and in dips. Those at the Fermi level are averaged over about 0.1 eV, so beside a steep edge they take in its tail.", "The empty d shell of Ba is projected on for the shares, and not for the counts.", "The d shell of Ba is wide enough to take in part of the neighbours' states, so its weight at the Fermi level can be too high.", "These states are calculated without spin–orbit coupling, which would split Ba 5p."], "caution": "Some of these results are doubtful; see the notes after them.", "structure": {"origin_choice": 2, "cell": {"a": 12.467, "c": 8.034}, "sites": [["Ba", "4a", 0, 0.75, 0.125], ["Mg", "4b", 0, 0.25, 0.375], ["Mg", "8d", 0, 0, 0.5], ["Mg", "32i", 0.1243, 0.0445, 0.1838]], "relaxed_in": "r²SCAN", "starting_structure": "a calculated one from the Alexandria database"}, "values": {"filled_shells": {"Ba 5p": {"electrons_per_atom": 6.0, "centre_eV": -13.95, "lower_mark_eV": -14.0, "upper_mark_eV": -13.9}}, "states_at_the_fermi_level_per_eV_per_atom": 0.31, "mean_states_per_eV_per_atom_in_ranges_from_the_fermi_level": {"−1.5 to 0 eV": 0.47, "−0.3 to 0 eV": 0.35, "0 to 0.3 eV": 0.34, "0 to 1.5 eV": 0.43}, "shares_at_the_fermi_level_percent": {"Ba 5d": 23, "the rest": 77}, "states_at_the_fermi_level_per_eV_per_atom_of_its_element": {"Ba 5d": 0.84}}, "ground_state": {"method": "r²SCAN", "program": "our DFT code", "energy_above_hull_meV_per_atom": 0, "magnetic_order": "none"}, "notes_on_the_results": {"notes": ["Within 1.5 eV of the Fermi level the density of states, per eV and atom and averaged over about 0.1 eV, is highest (0.63) at −0.55 eV. It stays above half of that from −2.63 to −0.03 eV, which reaches beyond those 1.5 eV. Within 1.5 eV of the Fermi level it is lowest (0.30) at +0.05 eV.", "The rest of the states lies in shells that aren't named, such as most elements' outer s, or in no orbital, as between the atoms. At the Fermi level it is so large that the named shells are a poor description. Most metals' empty p shells aren't projected on, so their neighbours' counts and shares take in part of that weight."]}, "run_times": {"this_property": ["Our DFT code, r²SCAN single point with density of states, 2 runs (24 atoms, 6×6×6 k-mesh, 10×10×10 k-mesh for the density of states): 67 to 71 s each on 16 vCPUs (AMD EPYC).", "Of these, the runs added for the analysis of the shells (methods run: r²SCAN) used 18 vCPU-minutes.", "Of these, the runs added for the analysis of the Fermi level (methods run: r²SCAN) used 19 vCPU-minutes.", "A calculation may also rest on runs that weren't added for it."]}}